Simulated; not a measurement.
{"film": "amorphous In–Ga–Zn oxide (In:Ga:Zn = 5:1:6)", "defect": "an oxygen vacancy", "method": "Plane-wave PAW DFT in VASP 6.6.1, with the potentials In_d, Ga_d_GW, Zn, O and H, at 450 eV, in a periodic amorphous cell of about 72 metal atoms, made self-consistent at the one k-point (¼, ¼, ¼). Each run begins with a rough one in PBEsol, which in a charged cell gives a BRMIX warning, as it starts from neutral atoms. Every run is a single point at a structure that r²SCAN relaxed in our DFT code, in a cell that a learned potential had quenched. A defect's structure is a minimum from a search about one site. It needn't be the lowest there, nor its charge the stable one. The cell has one defect for about 100 O, and a uniform background cancels any charge. Its O are matched to the perfect film's by the least movement, which also names any vacant site, and a distance from the defect is from the nearest of that site and its H. The O K edge is the absorption of X-rays by one O's 1s electron, in the dipole approximation, as the mean of three polarisations. The cell is made self-consistent, without spin, with a whole 1s electron or half of one taken from that O and from the cell, in the meta-GGA r²SCAN or LAK. With that density held, the empty levels are found at four special k-points. A line's energy is its level, plus the cost in total energy of the whole hole in the same functional, plus one constant for each method, which puts crystalline ZnO's highest peak at 537.6 eV, the median of seven published spectra, which span 1.1 eV. Lines are Gaussians, 1 eV wide at half height, and there are no vibrations or excitations of a second electron. Everything is for 528 to 548 eV. The edge is where the cross-section first reaches 0.25 Mb, the mean energy is weighted by it, and a peak is a maximum that stands out by 3% of the highest. An initial-state shift is the depth of r²SCAN's 1s level with no hole, less the mean in the perfect cell. For that, the levels of the half of the atoms that lie furthest from the defect are aligned with the perfect cell's. The O is the hydroxyl's, or at a vacancy the one within 4 Å whose level the vacancy changes most, up or down. It's compared with the O at the same site of the perfect film. A film's spectrum would be the mean over all its O. In, Ga and Zn count as bonded to O within 2.65, 2.35 and 2.5 Å, and to H within 2.45, 2.2 and 2.25, and H to O within 1.3.", "film's_making": "The film is modelled by 7 cubic, periodic and stoichiometric cells of 162 atoms, with no surface and no hydrogen of their own. A learned potential cooled each from a melt, at 10 K/ps from 1,900 to 700 K, at no pressure. 1 more of this film's cells was dropped for beginning to crystallise. r²SCAN relaxed the cells to zero pressure, though a cube keeps a shear stress of about 1 GPa, and aged them: it put a vacancy (neutral, and +2) or a proton at each O, or a hydride beside each metal atom, relaxed, undid that and relaxed again, and kept any form that was over 0.04 eV lower with no O–O or metal–metal bond. A wider search can still find lower ones. A sputtered or ALD film isn't made so, and its structure may differ.", "known_errors": "At three sites in r²SCAN with a whole hole, a 3×3×3 mesh in place of the four k-points changed the cross-section by 1% on average, and moved the edge and peaks by at most 0.1 eV, though a faint peak can come or go. No larger cell was tried, and no second code has repeated a spectrum.", "lab_check": "Six measured peaks of crystalline β-Ga₂O₃, In₂O₃ and Mg(OH)₂ were compared with our nearest ones. On the scale that we had fixed beforehand, from the highest peaks of ZnO and MgO, r²SCAN's with a whole hole were 1.0 eV off on average, or 30% of the peaks' spacing, which misses our bar of 15%. That matched different peaks of MgO, so after seeing the spectra we set the scale here on ZnO alone. On it the miss is 0.5 eV (15%) with a whole hole in either functional, which is no fresh test. Half a hole does as well on the oxides, but gives no separate first peak in the hydroxide. The heights weren't checked, and we found no measured spectrum of a film like these or of a defect.", "series": "O K edges: oxygen vacancies in amorphous In–Ga–Zn oxide (In:Ga:Zn = 5:1:6)", "cell": {"name": "cell 4, site 81", "atoms_with_no_defect": "In30 Ga6 Zn36 O90", "side_Å": 12.75, "film's_density_g/cm³": 6.14}, "charge": "0", "metals_about_the_vacant_site_in_the_perfect_film": "In2Zn2", "atoms_within_4_Å_of_the_defect_or_described_below,_by_their_numbers_in_this_cell,_xyz_in_Å": "the vacant site: 0.00 0.00 0.00; In 1: 0.63 -1.13 0.54; Zn 62: -1.68 -0.23 1.44; O 120: 1.64 0.30 1.96; O 146: -1.18 1.49 -1.75; Zn 64: 1.80 1.79 0.60; Zn 43: -1.26 2.32 0.07; In 20: 0.54 0.61 -2.59; O 104: 1.88 1.80 -1.40; O 147: 2.48 -1.83 -0.25; O 92: -0.48 -2.80 1.37; O 109: 1.09 -1.50 -2.58; O 74: 0.39 3.14 0.74; O 103: -2.50 1.63 1.40; O 145: -1.06 -0.63 3.23; Zn 71: 0.46 0.60 3.47; O 96: -3.30 -1.11 0.77; Zn 48: 3.60 -0.27 -0.82; In 12: -2.82 0.41 -2.51; O 100: -1.18 -0.53 -3.61; O 82: 3.71 1.10 0.68", "about_this_form": ["In r²SCAN this form's highest filled level lies 0.3 to 0.7 eV under the conduction edge. "], "O": "atom 146", "is": "the most changed O within 4 Å", "neighbours_(and_how_many_O_each_metal_has)": "Zn at 2.00 Å (4 O), In at 2.10 Å (5 O), In at 2.11 Å (6 O), Zn at 2.13 Å (4 O)", "from_the_defect_Å": 2.59, "in_the_perfect_film": "Zn at 2.01 Å (4 O), Zn at 2.04 Å (4 O), In at 2.09 Å (5 O), In at 2.12 Å (6 O)", "moved_from_there_Å": 0.2, "initial-state_shift_in_r²SCAN_eV": 0.36, "of_which_the_change_from_the_perfect_film_eV": 0.32, "absorption_in_the_perfect_film": {"cross-section_in_Mb_at_every_0.5_eV_from_528_eV": {"r²SCAN, whole hole": "0.00 0.00 0.00 0.00 0.00 0.02 0.06 0.15 0.33 0.55 0.73 0.83 0.94 0.93 0.80 0.72 0.66 0.62 0.64 0.62 0.62 0.65 0.67 0.71 0.68 0.60 0.57 0.57 0.51 0.45 0.42 0.40 0.40 0.39 0.41 0.45 0.44 0.41 0.39 0.37 0.33", "r²SCAN, half a hole": "0.00 0.00 0.00 0.00 0.02 0.05 0.11 0.22 0.37 0.55 0.69 0.87 1.01 0.93 0.80 0.79 0.82 0.80 0.75 0.72 0.74 0.73 0.76 0.82 0.80 0.78 0.78 0.71 0.62 0.55 0.51 0.51 0.48 0.47 0.51 0.53 0.51 0.48 0.45 0.41 0.37", "LAK, whole hole": "0.00 0.00 0.00 0.00 0.01 0.03 0.07 0.17 0.35 0.56 0.72 0.84 0.94 0.90 0.78 0.70 0.63 0.60 0.62 0.60 0.58 0.61 0.64 0.68 0.65 0.56 0.53 0.54 0.50 0.45 0.42 0.39 0.39 0.39 0.40 0.43 0.43 0.40 0.38 0.35 0.32"}, "peaks_in_eV_(and_Mb)": {"r²SCAN, whole hole": "534.2 (0.95), 539.6 (0.71), 545.6 (0.45)", "r²SCAN, half a hole": "534.0 (1.01), 536.1 (0.82), 539.6 (0.82), 545.4 (0.53)", "LAK, whole hole": "534.1 (0.94), 539.6 (0.68), 545.6 (0.44)"}, "edge_eV": {"r²SCAN, whole hole": 531.81, "r²SCAN, half a hole": 531.61, "LAK, whole hole": 531.75}, "mean_energy_eV": {"r²SCAN, whole hole": 538.83, "r²SCAN, half a hole": 539.0, "LAK, whole hole": 538.78}}, "absorption_with_the_defect": {"cross-section_in_Mb_at_every_0.5_eV_from_528_eV": {"r²SCAN, whole hole": "0.00 0.00 0.00 0.00 0.00 0.02 0.09 0.26 0.47 0.60 0.71 0.88 1.02 0.99 0.79 0.61 0.50 0.50 0.59 0.64 0.64 0.67 0.71 0.71 0.67 0.57 0.51 0.50 0.49 0.43 0.40 0.38 0.38 0.39 0.41 0.45 0.47 0.43 0.38 0.39 0.39", "r²SCAN, half a hole": "0.00 0.00 0.00 0.00 0.02 0.07 0.18 0.35 0.49 0.58 0.74 0.98 1.14 1.06 0.86 0.68 0.62 0.67 0.71 0.71 0.73 0.77 0.79 0.84 0.82 0.74 0.69 0.65 0.57 0.50 0.47 0.46 0.46 0.48 0.52 0.56 0.52 0.45 0.44 0.46 0.44", "LAK, whole hole": "0.00 0.00 0.00 0.00 0.00 0.03 0.11 0.29 0.48 0.58 0.71 0.88 1.01 0.95 0.75 0.59 0.48 0.48 0.56 0.61 0.61 0.65 0.68 0.67 0.63 0.54 0.48 0.48 0.47 0.43 0.40 0.38 0.37 0.38 0.41 0.45 0.46 0.42 0.38 0.38 0.38"}, "peaks_in_eV_(and_Mb)": {"r²SCAN, whole hole": "534.2 (1.04), 539.2 (0.71), 545.9 (0.47)", "r²SCAN, half a hole": "534.1 (1.14), 539.6 (0.84), 545.5 (0.56)", "LAK, whole hole": "534.1 (1.02), 539.0 (0.68), 545.9 (0.46)"}, "edge_eV": {"r²SCAN, whole hole": 531.47, "r²SCAN, half a hole": 531.22, "LAK, whole hole": 531.4}, "mean_energy_eV": {"r²SCAN, whole hole": 538.72, "r²SCAN, half a hole": 538.81, "LAK, whole hole": 538.69}}, "change_from_the_perfect_film_eV": {"edge": {"r²SCAN, whole hole": -0.33, "r²SCAN, half a hole": -0.39, "LAK, whole hole": -0.34}, "mean energy": {"r²SCAN, whole hole": -0.11, "r²SCAN, half a hole": -0.19, "LAK, whole hole": -0.09}}, "run_times": ["r²SCAN ground state, with core levels and field gradients, in VASP, 2 runs (161 to 162 atoms): 422 to 558 s each on 16 vCPUs (AMD EPYC).", "r²SCAN single point with a core hole, and its absorption at that density, in VASP, 2 runs (161 to 162 atoms): 1,837 to 2,428 s each on 16 vCPUs (AMD EPYC, Intel Xeon).", "r²SCAN single point with half a core hole, and its absorption at that density, in VASP, 2 runs (161 to 162 atoms): 2,118 to 2,867 s each on 16 vCPUs (AMD EPYC).", "LAK single point with a core hole, and its absorption at that density, in VASP, 2 runs (161 to 162 atoms): 1,749 to 2,124 s each on 16 vCPUs (AMD EPYC, Intel Xeon).", "LAK ground state, with core levels and field gradients, in VASP, 2 runs (161 to 162 atoms): 572 to 604 s each on 16 vCPUs (Intel Xeon)."]}